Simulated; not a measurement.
{"formula": "LaAgP4O12", "space_group": "P2_1/c", "property": "relaxed structure and formation energy", "method": {"name": "r²SCAN", "program": "dft", "known_error": "On oxides and halides in our tests, it missed measured formation enthalpies by 0.07 eV per atom and volumes by 1% on average. Its competing phases and elements may have used any of our builds. Put on one zero, their energies agreed within 0.13 meV per atom in nine of ten, but about one magnetic run in fifty ended in another state."}, "notes": ["A learned potential took the relaxation's first steps, and DFT finished it. No distortion of lower symmetry was looked for, except any that an order of spins or orbitals brings, so the crystal may be unstable against one.", "The hull is built from a list of measured and predicted phases of these elements, in the same method. Most of those were relaxed by a learned potential and then loosely by DFT, which in a few left the potential's cell as it was.", "In our tests the cohesive energies of 22 transition metals missed by 0.4 eV per atom on average, and a compound carries its elements' errors in proportion.", "A label such as P1 counts that element's sites, in the structure's order.", "Our list of phases has no other structure of this formula, so none was compared.", "r²SCAN puts Cu's and Ag's filled d levels too high, so such a compound's gap is typically 0.8 to 1.5 eV too narrow, and can close."], "structure": {"cell": {"a": 7.307, "b": 13.232, "c": 12.416, "beta": 125.55}, "sites": [["Ag", "4e", 0.0675, 0.2241, 0.068], ["La", "4e", 0.4619, 0.2155, 0.9758], ["P", "4e", 0.0074, 0.5977, 0.2554], ["P", "4e", 0.119, 0.6139, 0.7367], ["P", "4e", 0.338, 0.6273, 0.1937], ["P", "4e", 0.4278, 0.0875, 0.696], ["O", "4e", 0.0808, 0.5146, 0.7931], ["O", "4e", 0.0869, 0.1411, 0.8962], ["O", "4e", 0.0964, 0.6202, 0.1671], ["O", "4e", 0.1919, 0.6017, 0.4], ["O", "4e", 0.1934, 0.1639, 0.2937], ["O", "4e", 0.2133, 0.6906, 0.8438], ["O", "4e", 0.3037, 0.579, 0.714], ["O", "4e", 0.3183, 0.7102, 0.1058], ["O", "4e", 0.3454, 0.1582, 0.5828], ["O", "4e", 0.3521, 0.5235, 0.1329], ["O", "4e", 0.3592, 0.1063, 0.7861], ["O", "4e", 0.4811, 0.1324, 0.1618]], "relaxed_in": "r²SCAN", "before_relaxation": {"source": "a measured one from the Crystallography Open Database", "space_group": "P2_1/c", "cell": {"a": 7.3, "b": 13.211, "c": 12.397, "beta": 125.61}, "sites": [["Ag", "4e", 0.0668, 0.2232, 0.0681], ["La", "4e", 0.4629, 0.2155, 0.9762], ["P", "4e", 0.0065, 0.5973, 0.2537], ["P", "4e", 0.1183, 0.6138, 0.7374], ["P", "4e", 0.3374, 0.6265, 0.1931], ["P", "4e", 0.4292, 0.088, 0.696], ["O", "4e", 0.0813, 0.5149, 0.7949], ["O", "4e", 0.0872, 0.1402, 0.8956], ["O", "4e", 0.097, 0.6201, 0.1659], ["O", "4e", 0.1875, 0.6023, 0.3967], ["O", "4e", 0.1926, 0.1619, 0.2954], ["O", "4e", 0.2131, 0.69, 0.8444], ["O", "4e", 0.3032, 0.5785, 0.7153], ["O", "4e", 0.3183, 0.7087, 0.1053], ["O", "4e", 0.3471, 0.1569, 0.5824], ["O", "4e", 0.3502, 0.5233, 0.1316], ["O", "4e", 0.3633, 0.1069, 0.7858], ["O", "4e", 0.4846, 0.1317, 0.1641]]}}, "values": {"formation_energy_eV_per_atom": -2.461, "energy_above_hull_meV_per_atom": 0, "cohesive_energy_eV_per_atom": 5.48, "band_gap_eV": 4.37, "gap_is_direct": true, "least_direct_gap_eV": 4.37, "density_g_per_cm3": 3.83, "volume_Å3_per_atom": 13.57, "magnetic_order": "none", "dimensions_of_bonding": 3, "is_polar": false, "nearest_neighbours_Å": {"P–O": 1.49, "La–O": 2.45, "Ag–O": 2.48}, "neighbours": {"Ag": "6 O at 2.48 to 2.80 Å [1 more O at 3.05 Å]", "La": "8 O at 2.45 to 2.57 Å [LaO₈ square antiprism]", "P1, P2, P3 and P4": "4 O at 1.49 to 1.60 Å", "O1, O3, O7 and O10": "2 P at 1.59 to 1.60 Å (131 to 138° apart)", "O2, O4, O5, O8 and O9": "1 P at 1.49 to 1.50 Å, 1 Ag at 2.48 to 2.69 Å and 1 La at 2.51 to 2.57 Å", "O6 and O11": "1 P at 1.49 Å and 1 La at 2.45 to 2.48 Å", "O12": "1 P at 1.49 Å, 1 La at 2.49 Å and 1 Ag at 2.80 Å"}, "shortest_distances_of_other_pairs_Å": {"Ag–P": 3.05, "Ag–La": 3.67}, "lowest_mixture_of_other_formulas": [{"formula": "LaP3O9", "space_group": "C222_1", "share_of_atoms": 0.722, "formation_energy_eV_per_atom": -2.729, "structure_is_from": "the Materials Project"}, {"formula": "AgPO3", "space_group": "P2_1/c", "share_of_atoms": 0.278, "formation_energy_eV_per_atom": -1.708, "structure_is_from": "the Materials Project"}], "energy_above_that_mixture_meV_per_atom": -15}, "measured": ["Measured at an unlisted temperature: a = 7.300 Å, b = 13.211 Å, c = 12.397 Å and β = 125.61° (Masloumi et al., Journal of Solid State Chemistry, 2005; COD 1509433). The relaxed volume is 0.5% larger. In the measured cell, the relaxed fractional coordinates put every atom within 0.04 Å of its measured place.", "Measured: volume 13.50 Å³/atom (diffraction)."], "notes_on_the_results": {"notes": ["Through its 6 O, Ag shares a face with 1 La, edges with 1 La and 1 P, and corners with 1 La and 4 P. Through its 8 O, La shares a face with 1 Ag, an edge with 1 Ag, and corners with 1 Ag and 8 P. Through its 4 O, P1 shares an edge with 1 Ag, and corners with 2 La and 2 P (P–O–P 135 to 138°). Through their 4 O, P2 and P4 each share corners with 1 Ag, 2 La and 2 P (P–O–P 131 to 138°). Through its 4 O, P3 shares corners with 2 Ag, 2 La and 2 P (P–O–P 131 to 135°).", "The formation energy is relative to fcc Ag, double hcp La, black P (measured enthalpies usually start from red P or else from white P, which lies higher) and O₂ molecules.", "The relaxed crystal is itself among the listed phases, one from the Materials Project, and the Materials Project or the COD lists a sample in its space group.", "No moments survive from a start with parallel spins.", "The band gap is direct, at Γ. The valence bands are as high at the zone-boundary point k = (0, 0.5, 0), to within 0.01 eV. Here k is in the reciprocal axes of the conventional cell."]}, "run_times": {"relaxation_and_ground_state": ["The learned potential PET-MAD, first guess at the structure, which DFT may not use (72 atoms): 15 s on 4 vCPUs (Intel Xeon).", "r²SCAN single point, 2 runs (72 atoms): 29 s (12 k-points, spin-polarised) and 32 s (40 k-points) on 16 vCPUs (AMD EPYC).", "r²SCAN relaxation (72 atoms, 12 k-points, 6 steps): 52 s on 16 vCPUs (AMD EPYC).", "r²SCAN single point with band energies, 2 runs (72 atoms, 12 k-points): 52 s (bands at 38 k-points) and 75 s (bands at 52 k-points) on 16 vCPUs (AMD EPYC).", "Together these used 65 vCPU-minutes."]}}